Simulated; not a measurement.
{"formula": "Hf2TaAl", "space_group": "P4/mmm", "property": "orbital make-up of the electronic states", "method": {"name": "r²SCAN, with Löwdin's projections of the states", "program": "our DFT code", "known_error": "In our tests on 61 crystals, our DFT code and VASP agreed within 0.05 eV on a centre and 1 point on a share nine times in ten, but another choice of orbitals often changes a share by 10 to 60% of itself, and typically moves a centre by 0.1 eV, or by 0.3 for an early metal's d and 0.7 for a metal's p."}, "notes": ["Our DFT code projects the states on free atoms' orbitals, made orthogonal by Löwdin's method, and our own script averages over energy, so counts and shares are approximate.", "A shell's centre is the mean energy of the middle 80% of its filled states, over all its element's atoms, and its marks are the means around their 10% and 90% points. Its count includes its share of the bonds, so a formally empty shell has one too.", "Energies are from the Fermi level, and states are counted down to −17 eV. A shell may have gaps between its marks, so its centre is a mean and needn't be a level. Weight in a distant band can pull a mark far out, and the centre too.", "Densities of states are of both spins, and are converged to about 5%, except beside narrow peaks and in dips. Those at the Fermi level are averaged over about 0.1 eV, so beside a steep edge they take in its tail.", "The rest of the states lies in shells that aren't named, such as most elements' outer s, or in no orbital, as between the atoms. Most metals' empty p shells aren't projected on, so their neighbours' counts and shares take in part of that weight.", "These states are calculated without spin–orbit coupling, which would split Hf 5d and Ta 5d."], "values": {"filled_shells": {"Hf 5d": {"electrons_per_atom": 3.1, "centre_eV": -1.68, "lower_mark_eV": -4.2, "upper_mark_eV": -0.3}, "Ta 5d": {"electrons_per_atom": 4.0, "centre_eV": -1.3, "lower_mark_eV": -3.2, "upper_mark_eV": -0.2}, "Al 3p": {"electrons_per_atom": 2.4, "centre_eV": -2.46, "lower_mark_eV": -5.6, "upper_mark_eV": -0.4}}, "states_at_the_fermi_level_per_eV_per_atom": 0.9, "mean_states_per_eV_per_atom_in_ranges_from_the_fermi_level": {"−1.5 to 0 eV": 1.13, "−0.3 to 0 eV": 1.16, "0 to 0.3 eV": 0.73, "0 to 1.5 eV": 0.56}, "shares_at_the_fermi_level_percent": {"Hf 5d": 43, "Ta 5d": 38, "Al 3p": 12, "the rest": 7}, "states_at_the_fermi_level_per_eV_per_atom_of_its_element": {"Hf 5d": 0.77, "Ta 5d": 1.35, "Al 3p": 0.43}}, "structure": {"cell": {"a": 3.455, "c": 6.518}, "sites": [["Hf", "2g", 0, 0, 0.2474], ["Ta", "1c", 0.5, 0.5, 0], ["Al", "1d", 0.5, 0.5, 0.5]], "relaxed_in": "r²SCAN", "starting_structure": "a calculated one from the Alexandria database"}, "ground_state": {"method": "r²SCAN", "program": "our DFT code", "energy_above_hull_meV_per_atom": 85, "magnetic_order": "none"}, "notes_on_the_results": {"notes": ["Within 1.5 eV of the Fermi level the density of states, per eV and atom and averaged over about 0.1 eV, is highest (1.70) at −0.70 eV. It stays above half of that from −0.97 to +0.03 eV. Within 1.5 eV of the Fermi level it is lowest (0.46) at +0.50 eV."]}, "run_times": {"this_property": ["Our DFT code, r²SCAN single point with density of states (4 atoms, 600 k-points, 3,610-point k-mesh for the density of states): 27 s on 4 vCPUs (Intel Xeon)."]}}